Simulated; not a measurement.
{"subject": "A step of wet etching: the Si–C bond of Si(NH₂)₃–CH₂SiH₃, attacked in water by water, with 3 further water molecules", "context": "The cluster is a free molecule that stands for one site of SiCN, with no lattice to hold it. The etchant is met in rinses and every aqueous bath. Clusters and etchants are crossed systematically, so this needn't be a workable etch, and one step's rate isn't a film's etch rate.", "cluster_smiles": "N[Si:1](N)(N)[CH2:2][SiH3]", "etchant_smiles": "[OH2:3]", "numbered_atoms": "1 is the centre, 2 leaves it, and 3 or an atom like it attacks. Protons on N, O, S and halogens are free to move, so the names are of the starting forms.", "total_charge": 0, "method": {"search": "A learned potential (OrbMol-v2), with a correction for the solvent that we fitted to DFT, searched at random for the complexes, intermediates and saddles, with protons passing directly or by way of the other molecules. It kept only paths on which the named etchant breaks the named bond, though a water may bind the centre too, and which leave the cluster's other bonds whole. So an attack by another of the molecules, on another bond or on a capping group may be faster. Most of that search ran on a quicker network that we taught to copy the potential, which then refined the lowest. All structures are closed shells, so no path by way of radicals, or of the solid's own electrons and holes, was searched.", "structures_and_vibrations": "B3LYP-D4 in PySCF, in a C-PCM continuum of water with SMD's radii (but at least 2 Å for metals), then converged the lowest candidates, followed each saddle downhill to both its ends by relaxations in short steps, and gave the vibrations, by differences of its forces. Its basis is def2-SVP on H to F, and def2-TZVP on heavier atoms without the main groups' f functions, with diffuse functions on N, chalcogens and halogens. Every structure, vibration and energy here is from DFT or beyond. ", "energies": "Final energies are single points by PySCF, in the def2-TZVPD basis with density fitting, in SMD's continuum of water at 25 °C, with SMD18's radii for Br and I and at least 2 Å for each metal. Elements past Kr have def2's scalar-relativistic core potentials, and there is no other relativity, no spin–orbit coupling and no counterpoise correction. The second continuum is C-PCM, with 1.2 times the van der Waals radii (1.32 Å for H, and at least 2.4 Å for metals) and no surface tensions. The values in a vacuum are on the same structures. There most ions with two or more negative charges don't bind their last electrons, which only the basis holds in. CCSD(T) is a composite estimate of its basis limit in a vacuum, with ωB97M-V's solvation energy added: Hartree–Fock in quadruple zeta, MP2's correlation extrapolated from triple and quadruple zeta (both by PySCF), and Psi4's DLPNO-CCSD(T) less its local MP2 in triple zeta, with its normal cut-offs, but for a tight one on pairs and looser ones on triples. The bases are jun-cc-pV(n+d)Z for H, B to F and Al to Cl, cc-pwCVnZ for the d block, and aug-cc-pwCVnZ less its highest diffuse shell for the heavier p block, with core potentials from Cu on. The d block's outer cores and the heavier p block's d shells are correlated, and other cores are frozen. On 14 small reactions of ours, the local approximation was 0.014 eV (0.6% of their mean size) from canonical CCSD(T) on average, and at most 0.04 eV (3%), and bound every complex a little too weakly.", "charges_and_bond_orders": "Charges, Wiberg's bond orders (both in intrinsic atomic orbitals) and frontier levels are ωB97M-V's in SMD. Atoms are numbered by their lines in that point's own structure, and angles are in degrees.", "free_energies": "A free energy adds to each method's energy the zero-point and thermal terms of a rigid rotor and harmonic oscillator, with Grimme's free-rotor entropy for soft modes, at 1 mol/L. Each state is the lowest arrangement that was found for it, with no symmetry number or entropy of conformers, so values are for one bond. Changes of conformer and of hydrogen bonds, the moves of protons away from an intermediate's centre or within the reactants' and products' complexes, and a metal's uptake of water are all taken to be fast.", "barriers_and_rates": "The barrier is the largest rise in free energy along the path, from the separate reactants, their complex, or any intermediate that is reached before that rise's top. B3LYP-D4, with estimated thermal terms, judges which minima off the path are so reached. But where such a minimum seemed deep enough to raise the barrier, and its way in lay within about 30 kJ/mol of that top, ωB97M-V at 25 °C settles it for all methods. Every method's barrier is along the path that is lowest by ωB97M-V, which needn't be its own lowest. Rates are Eyring's, with no tunnelling or recrossing. The continuum is that of pure water at 25 °C at every temperature, which is a rough stand-in for a hot or concentrated bath, and its own entropy is counted in the energy. Bringing molecules together costs a gas's entropy here, so a barrier from the separate reactants probably grows too fast with temperature, by roughly 15 kJ/mol in 100 K, and these rates give no reliable activation energy."}, "known_errors": "These calculations missed their check against measurements, in every method. On 31 measured rates of molecules in water, ωB97M-V's barriers are 13 kJ/mol (17%) off on average, which is over a hundredfold in rate. It orders 49 of 53 clearly different pairs of molecules' rates rightly, but its differences are about as far off as the measured ones are large. Against 19 etch rates of Si, Ge and their compounds, each taken as one site's barrier, it's 27 kJ/mol (30%) off, and orders only 16 of 21 clear pairs rightly, so it doesn't predict selectivities. Its 22 activation energies are 30 kJ/mol (51%) too low on average. No molecule tested an oxidation, fluoride's attack on Si, or any bond of Si or Ge but Si–O, and nothing tested HfO₂, ZrO₂, a low-k film or any III–V compound but AlN. In our own tests, three new searches in place of the one, with an earlier and less thorough way of following them up, moved 102 barriers by 4 kJ/mol (6%) on average, 13 of them by over 10, and by at most 26. Converging and vibrating the structures again in a triple-zeta basis on every atom moved 21 smaller cases' barriers by 1.2 kJ/mol (1.4%) on average, and by at most 4. The forces leave out the grid's response. Adding it, on a finer grid, moved 34 structures' free energies by 0.3 kJ/mol on average (0.4% of a typical barrier), and by at most 3.", "separate_reactants": {"about": "The zero of every level is the cluster alone at 1 mol/L, and the etchant together with its waters at 13.8 mol/L, which is pure water's 55.3 shared among such clusters, each in the continuum.", "cluster": {"centre": "Si2", "centre's_charge": 1.68, "centre's_neighbours": [{"atoms": "Si2–C5", "group": "CH₂(Si), which leaves", "length_ang": 1.873, "bond_order": 0.75, "charge": -1.12}, {"atoms": "Si2–N1", "group": "NH₂", "length_ang": 1.722, "bond_order": 0.82, "charge": -1.05, "hydrogen_bonds_accepted": 0, "angle_from_the_leaving_atom": 118}, {"atoms": "Si2–N3", "group": "NH₂", "length_ang": 1.729, "bond_order": 0.81, "charge": -1.05, "hydrogen_bonds_accepted": 0, "angle_from_the_leaving_atom": 106}, {"atoms": "Si2–N4", "group": "NH₂", "length_ang": 1.729, "bond_order": 0.8, "charge": -1.05, "hydrogen_bonds_accepted": 0, "angle_from_the_leaving_atom": 106}], "highest_filled_eV": -9.201, "lowest_empty_eV": 0.917}, "etchant_with_its_waters": {"molecules": "4 H₂O", "highest_filled_eV": -11.552}}, "mechanism": "associative: the centre takes a new group, and the bond breaks afterwards", "lowest_path_found": [{"point": "the reactants' complex", "molecules": "Si₂CH₁₁N₃ + 4 H₂O", "free_energy_at_25_C_kJ_per_mol": {"ωB97M-V": 9.4, "PBE0-D3(BJ)": -1.7, "r²SCAN-D4": 0.6, "LC-ωPBE-D3(BJ)": 4.1, "ωB97M-V in C-PCM": 20.1}, "energy_without_thermal_terms_by_ωB97M-V_kJ_per_mol": -42.3, "centre": "Si2", "centre's_charge": 1.7, "centre's_neighbours": [{"atoms": "Si2–C5", "group": "CH₂(Si), which leaves", "length_ang": 1.864, "bond_order": 0.78, "charge": -1.12}, {"atoms": "Si2–N1", "group": "NH₂", "length_ang": 1.744, "bond_order": 0.77, "charge": -1.0, "hydrogen_bonds_accepted": 1, "angle_from_the_leaving_atom": 114}, {"atoms": "Si2–N3", "group": "NH₂", "length_ang": 1.737, "bond_order": 0.78, "charge": -1.01, "hydrogen_bonds_accepted": 1, "angle_from_the_leaving_atom": 115}, {"atoms": "Si2–N4", "group": "NH₂", "length_ang": 1.733, "bond_order": 0.79, "charge": -1.0, "hydrogen_bonds_accepted": 1, "angle_from_the_leaving_atom": 107}]}, {"point": "saddle 1", "what": "Between the two ends of its descents, Si2–O9 forms.", "unstable_mode_per_cm": "112i", "that_mode_mostly_changes": ["Si2–O9"], "free_energy_at_25_C_kJ_per_mol": {"ωB97M-V": 74.6, "PBE0-D3(BJ)": 69.4, "r²SCAN-D4": 62.5, "LC-ωPBE-D3(BJ)": 71.2, "ωB97M-V in C-PCM": 78.6}, "energy_without_thermal_terms_by_ωB97M-V_kJ_per_mol": 25.8, "centre": "Si2", "centre's_charge": 1.66, "centre's_neighbours": [{"atoms": "Si2–C5", "group": "CH₂(Si), which leaves", "length_ang": 1.879, "bond_order": 0.78, "charge": -1.1}, {"atoms": "Si2–N1", "group": "NH₂", "length_ang": 1.702, "bond_order": 0.87, "charge": -1.03, "hydrogen_bonds_accepted": 0, "angle_from_the_leaving_atom": 104}, {"atoms": "Si2–N3", "group": "NH₃", "length_ang": 1.866, "bond_order": 0.54, "charge": -0.78, "hydrogen_bonds_accepted": 0, "angle_from_the_leaving_atom": 100}, {"atoms": "Si2–N4", "group": "NH₂", "length_ang": 1.702, "bond_order": 0.87, "charge": -1.03, "hydrogen_bonds_accepted": 0, "angle_from_the_leaving_atom": 105}, {"atoms": "Si2–O9", "group": "OH", "length_ang": 2.587, "bond_order": 0.14, "charge": -0.92, "hydrogen_bonds_accepted": 2, "angle_from_the_leaving_atom": 175}]}, {"point": "intermediate 1", "what": "an adduct", "molecules": "Si₂CH₁₃N₃O + 3 H₂O", "free_energy_at_25_C_kJ_per_mol": {"ωB97M-V": -7.2, "PBE0-D3(BJ)": -10.6, "r²SCAN-D4": -14.1, "LC-ωPBE-D3(BJ)": -12.8, "ωB97M-V in C-PCM": 5.6}, "energy_without_thermal_terms_by_ωB97M-V_kJ_per_mol": -67.3, "centre": "Si2", "centre's_charge": 1.66, "centre's_neighbours": [{"atoms": "Si2–C5", "group": "CH₂(Si), which leaves", "length_ang": 1.888, "bond_order": 0.76, "charge": -1.09}, {"atoms": "Si2–N1", "group": "NH₂", "length_ang": 1.757, "bond_order": 0.75, "charge": -0.99, "hydrogen_bonds_accepted": 1, "angle_from_the_leaving_atom": 121}, {"atoms": "Si2–N3", "group": "NH₂", "length_ang": 1.756, "bond_order": 0.76, "charge": -0.99, "hydrogen_bonds_accepted": 1, "angle_from_the_leaving_atom": 116}, {"atoms": "Si2–N4", "group": "NH₃", "length_ang": 2.14, "bond_order": 0.34, "charge": -0.77, "hydrogen_bonds_accepted": 0, "angle_from_the_leaving_atom": 87}, {"atoms": "Si2–O10", "group": "OH", "length_ang": 1.755, "bond_order": 0.58, "charge": -0.91, "hydrogen_bonds_accepted": 1, "angle_from_the_leaving_atom": 97}]}, {"point": "saddle 2", "what": "Between the two ends of its descents, Si2–O9 forms, H15 moves from O7 to N4 and H23 moves from O9 to O7.", "unstable_mode_per_cm": "98i", "that_mode_mostly_changes": ["Si2–O9"], "free_energy_at_25_C_kJ_per_mol": {"ωB97M-V": 82.1, "PBE0-D3(BJ)": 80.2, "r²SCAN-D4": 69.2, "LC-ωPBE-D3(BJ)": 79.4, "ωB97M-V in C-PCM": 97.7}, "energy_without_thermal_terms_by_ωB97M-V_kJ_per_mol": 8.3, "centre": "Si2", "centre's_charge": 1.66, "centre's_neighbours": [{"atoms": "Si2–C5", "group": "CH₂(Si), which leaves", "length_ang": 1.912, "bond_order": 0.75, "charge": -1.08}, {"atoms": "Si2–N1", "group": "NH₃", "length_ang": 2.003, "bond_order": 0.43, "charge": -0.75, "hydrogen_bonds_accepted": 0, "angle_from_the_leaving_atom": 89}, {"atoms": "Si2–N3", "group": "NH₂", "length_ang": 1.79, "bond_order": 0.72, "charge": -1.0, "hydrogen_bonds_accepted": 1, "angle_from_the_leaving_atom": 95}, {"atoms": "Si2–N4", "group": "NH₃", "length_ang": 1.945, "bond_order": 0.5, "charge": -0.76, "hydrogen_bonds_accepted": 0, "angle_from_the_leaving_atom": 156}, {"atoms": "Si2–O9", "group": "OH₂", "length_ang": 2.54, "bond_order": 0.14, "charge": -0.81, "hydrogen_bonds_accepted": 0, "angle_from_the_leaving_atom": 79}, {"atoms": "Si2–O10", "group": "OH", "length_ang": 1.706, "bond_order": 0.65, "charge": -0.93, "hydrogen_bonds_accepted": 0, "angle_from_the_leaving_atom": 107}], "other_changing_bonds": [{"atoms": "O7–H23", "length_ang": 1.528, "bond_order": 0.21}, {"atoms": "O9–H23", "length_ang": 1.03, "bond_order": 0.65}]}, {"point": "intermediate 2", "what": "an adduct", "molecules": "Si₂CH₁₅N₃O₂ + 2 H₂O", "free_energy_at_25_C_kJ_per_mol": {"ωB97M-V": 11.4, "PBE0-D3(BJ)": 11.7, "r²SCAN-D4": 1.5, "LC-ωPBE-D3(BJ)": 7.8, "ωB97M-V in C-PCM": 24.3}, "energy_without_thermal_terms_by_ωB97M-V_kJ_per_mol": -63.6, "centre": "Si2", "centre's_charge": 1.66, "centre's_neighbours": [{"atoms": "Si2–C5", "group": "CH₂(Si), which leaves", "length_ang": 1.965, "bond_order": 0.68, "charge": -1.09}, {"atoms": "Si2–N1", "group": "NH₃", "length_ang": 2.046, "bond_order": 0.39, "charge": -0.75, "hydrogen_bonds_accepted": 0, "angle_from_the_leaving_atom": 96}, {"atoms": "Si2–N3", "group": "NH₂", "length_ang": 1.84, "bond_order": 0.62, "charge": -0.97, "hydrogen_bonds_accepted": 1, "angle_from_the_leaving_atom": 93}, {"atoms": "Si2–N4", "group": "NH₃", "length_ang": 2.021, "bond_order": 0.41, "charge": -0.74, "hydrogen_bonds_accepted": 0, "angle_from_the_leaving_atom": 87}, {"atoms": "Si2–O9", "group": "OH", "length_ang": 1.777, "bond_order": 0.57, "charge": -0.96, "hydrogen_bonds_accepted": 0, "angle_from_the_leaving_atom": 94}, {"atoms": "Si2–O10", "group": "OH", "length_ang": 1.784, "bond_order": 0.54, "charge": -0.91, "hydrogen_bonds_accepted": 1, "angle_from_the_leaving_atom": 176}]}, {"point": "saddle 3", "what": "Between the two ends of its descents, Si2–C5 breaks and H26 moves from O9 to C5.", "unstable_mode_per_cm": "249i", "that_mode_mostly_changes": ["C5–H26", "Si2–C5"], "free_energy_at_25_C_kJ_per_mol": {"ωB97M-V": 104.9, "PBE0-D3(BJ)": 100.6, "r²SCAN-D4": 90.6, "LC-ωPBE-D3(BJ)": 109.9, "ωB97M-V in C-PCM": 115.8}, "energy_without_thermal_terms_by_ωB97M-V_kJ_per_mol": 41.8, "centre": "Si2", "centre's_charge": 1.78, "centre's_neighbours": [{"atoms": "Si2–C5", "group": "CH₂(Si), which leaves", "length_ang": 2.921, "bond_order": 0.14, "charge": -1.22}, {"atoms": "Si2–N1", "group": "NH₃", "length_ang": 1.976, "bond_order": 0.44, "charge": -0.74, "hydrogen_bonds_accepted": 0, "angle_from_the_leaving_atom": 88}, {"atoms": "Si2–N3", "group": "NH₂", "length_ang": 1.759, "bond_order": 0.73, "charge": -1.0, "hydrogen_bonds_accepted": 1, "angle_from_the_leaving_atom": 173}, {"atoms": "Si2–N4", "group": "NH₃", "length_ang": 1.972, "bond_order": 0.43, "charge": -0.75, "hydrogen_bonds_accepted": 0, "angle_from_the_leaving_atom": 83}, {"atoms": "Si2–O9", "group": "OH", "length_ang": 1.692, "bond_order": 0.66, "charge": -0.92, "hydrogen_bonds_accepted": 1, "angle_from_the_leaving_atom": 69}, {"atoms": "Si2–O10", "group": "OH", "length_ang": 1.688, "bond_order": 0.7, "charge": -0.91, "hydrogen_bonds_accepted": 0, "angle_from_the_leaving_atom": 81}], "other_changing_bonds": [{"atoms": "C5–H26", "length_ang": 1.902, "bond_order": 0.11}]}, {"point": "the products' complex", "molecules": "SiH₉N₃O₂ + SiCH₆ + 2 H₂O", "free_energy_at_25_C_kJ_per_mol": {"ωB97M-V": -100.0, "PBE0-D3(BJ)": -94.3, "r²SCAN-D4": -111.4, "LC-ωPBE-D3(BJ)": -101.5, "ωB97M-V in C-PCM": -79.9}, "energy_without_thermal_terms_by_ωB97M-V_kJ_per_mol": -155.1, "centre": "Si2", "centre's_charge": 1.75, "centre's_neighbours": [{"atoms": "Si2–C5", "group": "CH₃(Si), which leaves", "length_ang": 4.231, "bond_order": 0, "charge": -0.88}, {"atoms": "Si2–N1", "group": "NH₂", "length_ang": 1.732, "bond_order": 0.79, "charge": -1.05, "hydrogen_bonds_accepted": 0}, {"atoms": "Si2–N3", "group": "NH₃", "length_ang": 2.024, "bond_order": 0.4, "charge": -0.76, "hydrogen_bonds_accepted": 0}, {"atoms": "Si2–N4", "group": "NH₃", "length_ang": 1.993, "bond_order": 0.41, "charge": -0.76, "hydrogen_bonds_accepted": 0}, {"atoms": "Si2–O9", "group": "OH", "length_ang": 1.691, "bond_order": 0.66, "charge": -0.93, "hydrogen_bonds_accepted": 0}, {"atoms": "Si2–O10", "group": "O", "length_ang": 1.603, "bond_order": 0.91, "charge": -1.08, "hydrogen_bonds_accepted": 2}]}], "other_minima": [{"point": "intermediate 3", "what": "an adduct", "molecules": "Si₂CH₁₃N₃O + 3 H₂O", "free_energy_at_25_C_kJ_per_mol": {"ωB97M-V": -26.1, "PBE0-D3(BJ)": -29.9, "r²SCAN-D4": -37.6, "LC-ωPBE-D3(BJ)": -34.1, "ωB97M-V in C-PCM": -10.8}, "energy_without_thermal_terms_by_ωB97M-V_kJ_per_mol": -76.1, "centre": "Si2", "centre's_charge": 1.66, "centre's_neighbours": [{"atoms": "Si2–C5", "group": "CH₂(Si), which leaves", "length_ang": 1.89, "bond_order": 0.73, "charge": -1.11}, {"atoms": "Si2–N1", "group": "NH₂", "length_ang": 1.729, "bond_order": 0.8, "charge": -1.04, "hydrogen_bonds_accepted": 0, "angle_from_the_leaving_atom": 119}, {"atoms": "Si2–N3", "group": "NH₃", "length_ang": 2.042, "bond_order": 0.39, "charge": -0.76, "hydrogen_bonds_accepted": 0, "angle_from_the_leaving_atom": 91}, {"atoms": "Si2–N4", "group": "NH₃", "length_ang": 2.037, "bond_order": 0.39, "charge": -0.76, "hydrogen_bonds_accepted": 0, "angle_from_the_leaving_atom": 91}, {"atoms": "Si2–O9", "group": "O", "length_ang": 1.618, "bond_order": 0.87, "charge": -1.03, "hydrogen_bonds_accepted": 3, "angle_from_the_leaving_atom": 118}], "imaginary_modes_counted_as_real_per_cm": ["30i"]}], "net_reaction": {"about": "That bond's reaction with the neutral reagent, between separate molecules in the continuum with no explicit water, each at 1 mol/L but for water, which is pure. Against eight measured equilibria, ωB97M-V's net reactions are 28 kJ/mol (109%) too favourable for the four in which HF replaces a borate's OH, and 6 (47%) off on average for the rest.", "smiles": "N[Si](N)(N)C[SiH3] + O >> C[SiH3] + N[Si](N)(N)O", "free_energy_at_25_C_kJ_per_mol": {"ωB97M-V": -101.9, "PBE0-D3(BJ)": -94.9, "r²SCAN-D4": -105.5, "LC-ωPBE-D3(BJ)": -95.4, "CCSD(T)": -101.1, "ωB97M-V in C-PCM": -106.7}, "energy_without_thermal_terms_by_ωB97M-V_kJ_per_mol": -88.7}, "other_saddles_or_held_points": {"about": "These are the structures' own B3LYP-D4 energies, with no thermal terms, above the reactants' complex. None is on the paths above.", "list": [{"between": ["intermediate 3", "intermediate 1"], "is_a_saddle": true, "energy_kJ_per_mol": 17.8, "changing_bonds_ang": ["N–H 1.27", "O–H 1.74", "O–H 1.25"]}, {"between": ["intermediate 3", "an adduct"], "is_a_saddle": true, "energy_kJ_per_mol": 82.7, "changing_bonds_ang": ["Si–O 2.63"]}, {"between": ["intermediate 1", "an adduct"], "is_a_saddle": true, "energy_kJ_per_mol": 116.1, "changing_bonds_ang": ["N–H 1.09", "Si–O 2.85", "O–H 1.68"]}, {"between": ["the products' complex", "an adduct"], "is_a_saddle": true, "energy_kJ_per_mol": 132.0, "changing_bonds_ang": ["Si–C 2.97", "C–H 1.99"]}, {"between": ["the products' complex", "an adduct"], "is_a_saddle": true, "energy_kJ_per_mol": 133.0, "changing_bonds_ang": ["Si–C 2.95", "C–H 2.05", "O–H 1.04", "O–H 1.51"]}]}, "starts_in_the_search": 8451, "series": ["Si(NH₂)₃ bound to SiH₃ through a bridge, in which what changes is the bridge", "Si(NH₂)₃–CH₂SiH₃ with each etchant"], "structures_ang": {"the separate cluster": ["N -0.856 1.865 0.237", "Si 0.164 0.522 0.582", "N 0.233 0.484 2.309", "N 1.589 0.833 -0.347", "C -0.424 -1.177 0.057", "Si -0.552 -1.475 -1.781", "H -0.961 2.188 -0.722", "H -1.723 1.988 0.754", "H 0.598 -0.347 2.770", "H 0.529 1.319 2.814", "H 2.253 0.076 -0.503", "H 2.091 1.709 -0.211", "H 0.251 -1.943 0.482", "H -1.416 -1.349 0.510", "H -1.287 -2.736 -2.080", "H -1.280 -0.370 -2.463", "H 0.791 -1.588 -2.408"], "the reactants' complex": ["N -1.268 1.756 -1.099", "Si 0.116 0.930 -0.432", "N -0.261 0.814 1.259", "N 0.236 -0.694 -1.027", "C 1.740 1.762 -0.814", "Si 3.301 0.912 -0.224", "O -3.456 -0.019 -1.065", "O -1.240 -3.286 1.639", "O 1.356 -2.453 0.874", "O -2.567 -0.836 1.475", "H -1.609 2.557 -0.562", "H -1.176 2.054 -2.072", "H -1.765 -0.251 1.458", "H -0.525 1.683 1.726", "H 0.788 -0.832 -1.875", "H 1.027 -1.795 0.204", "H 1.707 2.771 -0.365", "H 1.821 1.906 -1.907", "H 3.205 0.561 1.218", "H 4.489 1.788 -0.400", "H 3.542 -0.342 -0.985", "H 0.432 0.341 1.841", "H -2.688 0.616 -1.127", "H -1.747 -2.444 1.563", "H -0.319 -3.030 1.416", "H -3.297 -0.672 -1.763", "H -0.636 -1.217 -1.118", "H -2.982 -0.665 0.600", "H 1.774 -1.916 1.564"], "saddle 1": ["N 1.130 -0.400 1.191", "Si 0.503 0.649 0.007", "N -0.502 -0.279 -1.262", "N -0.251 2.130 0.380", "C 1.998 1.127 -1.026", "Si 3.358 2.093 -0.183", "O -0.326 -3.109 -0.773", "O -1.560 -2.655 1.579", "O -1.627 -0.134 1.250", "O -3.298 0.459 -0.578", "H 2.072 -0.771 1.097", "H 0.059 2.990 -0.063", "H -1.511 -0.049 -1.206", "H -0.196 -0.062 -2.216", "H -1.182 2.196 0.775", "H -1.684 0.344 2.089", "H 1.654 1.722 -1.891", "H 2.450 0.207 -1.438", "H 2.852 3.380 0.363", "H 4.458 2.415 -1.133", "H 3.953 1.324 0.942", "H -0.821 -3.040 0.089", "H -0.897 -3.632 -1.354", "H -1.625 -1.622 1.485", "H 0.535 -0.966 1.785", "H -0.422 -1.314 -1.146", "H -2.719 0.239 0.245", "H -2.473 -2.971 1.641", "H -3.929 -0.272 -0.651"], "intermediate 1": ["N 0.009 -0.790 -1.522", "Si -0.079 0.060 0.013", "N 0.509 -0.679 1.494", "N 1.979 0.518 -0.345", "C -0.390 1.921 0.072", "Si -0.825 2.663 -1.584", "O -1.982 -3.212 0.347", "O 0.552 -3.480 -0.953", "O 0.356 1.287 3.516", "O -1.742 -0.455 0.239", "H 0.698 -0.509 -2.215", "H -0.885 -0.941 -1.987", "H 1.484 -0.962 1.573", "H -0.079 -1.421 1.871", "H 2.397 1.011 0.449", "H 2.115 1.123 -1.161", "H -1.238 2.120 0.750", "H 0.477 2.473 0.473", "H 0.301 2.514 -2.547", "H -2.018 2.006 -2.181", "H -1.125 4.118 -1.478", "H -1.956 -2.225 0.335", "H -1.127 -3.459 -0.064", "H 2.550 -0.317 -0.506", "H 1.253 -3.506 -0.284", "H 0.104 2.103 3.059", "H 0.405 0.605 2.791", "H 0.434 -2.508 -1.160", "H -2.177 -0.060 1.007"], "saddle 2": ["N 1.966 -0.558 -0.784", "Si 0.306 -0.450 0.333", "N -1.185 0.040 1.195", "N 1.144 1.139 1.079", "C -0.608 -1.478 -0.996", "Si -0.732 -3.295 -0.589", "O 0.139 3.434 -0.123", "O -2.303 2.593 0.602", "O -0.036 1.293 -1.484", "O 1.055 -1.551 1.398", "H 1.905 0.109 -1.558", "H 2.846 -0.385 -0.290", "H -1.096 0.256 2.189", "H -1.475 3.064 0.315", "H 0.848 2.055 0.648", "H 2.167 1.126 1.067", "H -0.141 -1.399 -1.992", "H -1.635 -1.095 -1.113", "H -1.581 -4.015 -1.582", "H 0.599 -3.959 -0.603", "H -1.343 -3.528 0.748", "H -1.965 -0.609 1.093", "H 0.004 2.225 -1.048", "H -1.966 1.673 0.769", "H 0.571 4.192 -0.538", "H -0.950 1.182 -1.778", "H 0.892 1.202 2.070", "H 2.054 -1.489 -1.200", "H 0.518 -1.771 2.171"], "intermediate 2": ["N -1.532 -0.897 -1.434", "Si -0.436 -0.336 0.199", "N 0.208 1.121 -0.723", "N 0.539 0.223 1.879", "C 1.134 -1.433 -0.239", "Si 1.194 -2.518 -1.741", "O 1.403 3.047 0.720", "O -1.269 3.177 1.690", "O -1.237 -1.642 1.100", "O -1.804 0.698 0.689", "H -1.808 -1.882 -1.420", "H -1.088 -0.713 -2.338", "H -0.538 1.686 -1.132", "H 0.999 2.301 0.139", "H 0.055 0.977 2.373", "H 0.618 -0.560 2.531", "H 1.354 -2.095 0.620", "H 2.007 -0.758 -0.313", "H 0.115 -3.549 -1.732", "H 1.022 -1.739 -3.002", "H 2.483 -3.256 -1.874", "H 0.827 0.865 -1.493", "H -0.331 3.279 1.422", "H -1.510 2.286 1.325", "H 1.637 3.753 0.099", "H -0.723 -2.459 1.113", "H 1.487 0.555 1.689", "H -2.399 -0.354 -1.424", "H -2.405 0.223 1.278"], "saddle 3": ["N 0.235 -1.097 -0.973", "Si 0.419 0.040 0.633", "N 2.176 -0.033 0.596", "N 0.294 1.165 2.248", "C -2.469 0.470 0.533", "Si -3.228 -1.097 0.043", "O 3.352 0.047 -1.917", "O 1.261 1.728 -2.772", "O 0.037 1.395 -0.304", "O -0.063 -1.260 1.596", "H 0.580 -2.051 -0.833", "H -0.737 -1.175 -1.290", "H 2.558 -0.874 1.032", "H 3.307 -0.848 -2.286", "H 0.769 2.066 2.141", "H -0.690 1.371 2.449", "H -2.579 0.661 1.616", "H -2.922 1.321 -0.012", "H -2.574 -2.254 0.753", "H -3.010 -1.384 -1.415", "H -4.696 -1.381 0.240", "H 2.650 0.762 1.029", "H 2.040 1.154 -2.605", "H 0.762 1.668 -1.925", "H 2.933 -0.026 -1.006", "H -0.963 1.337 -0.240", "H 0.680 0.706 3.079", "H 0.758 -0.695 -1.757", "H -0.883 -1.714 1.348"], "the products' complex": ["N 2.127 -2.260 0.756", "Si 0.955 -1.014 0.490", "N -0.312 -2.432 -0.203", "N 2.174 0.288 1.379", "C -1.653 2.302 0.804", "Si -2.687 1.234 -0.326", "O -0.313 -0.757 -3.091", "O 1.520 2.324 -1.249", "O -0.101 -0.698 1.772", "O 0.836 -0.145 -0.852", "H -1.136 -0.246 -3.100", "H 2.056 -3.173 0.314", "H -0.495 -3.198 0.452", "H 0.050 -2.855 -1.063", "H 3.040 0.429 0.852", "H 2.440 0.026 2.333", "H -0.604 1.973 0.786", "H -2.019 2.235 1.841", "H -2.648 -0.196 0.083", "H -2.220 1.319 -1.736", "H -4.112 1.665 -0.301", "H -1.219 -2.027 -0.451", "H 0.119 -0.531 -2.200", "H -1.698 3.357 0.488", "H 0.844 2.860 -0.809", "H -1.013 -1.003 1.680", "H 1.720 1.203 1.440", "H 3.097 -2.046 0.971", "H 1.251 1.363 -1.060"], "intermediate 3": ["N 2.006 0.388 -0.319", "Si 0.364 0.043 0.099", "N -0.111 1.913 -0.571", "N 1.003 -1.772 0.769", "C -0.242 0.490 1.832", "Si 1.066 1.279 2.904", "O -0.483 0.017 -3.465", "O -1.250 -3.177 -1.128", "O -0.694 -0.633 -0.921", "O -3.159 0.299 -0.882", "H 2.771 -0.272 -0.219", "H 2.310 1.244 -0.771", "H 0.101 2.010 -1.569", "H -1.117 2.071 -0.477", "H 0.215 -2.320 1.125", "H 1.698 -1.730 1.520", "H -0.611 -0.409 2.355", "H -1.096 1.187 1.773", "H 0.542 1.623 4.256", "H 1.574 2.540 2.298", "H 2.225 0.368 3.102", "H 0.361 2.684 -0.088", "H -0.533 -0.243 -2.493", "H -2.087 -3.212 -1.614", "H -2.216 -0.054 -0.902", "H 0.317 -0.415 -3.796", "H 1.417 -2.325 0.012", "H -3.330 0.596 -1.787", "H -1.040 -2.192 -1.043"]}, "run_times": ["search by a learned potential (OrbMol-v2) plus a model of solvation (29 atoms): 1,123 s on 32 vCPUs (AMD EPYC).", "convergence of saddles, with the descents to their ends, by B3LYP-D4 in C-PCM water, in PySCF, 8 runs (29 atoms): 436 to 1,064 s each on 8 vCPUs (AMD EPYC, Intel Xeon).", "relaxation of the lowest candidates by B3LYP-D4 in C-PCM water, in PySCF, 5 runs (29 atoms): 300 to 553 s each on 8 vCPUs (AMD EPYC, Intel Xeon).", "vibrations by B3LYP-D4 in C-PCM water, in PySCF, 9 runs (17 to 29 atoms): 126 to 1,443 s each on 16 vCPUs (AMD EPYC, Intel Xeon).", "def2-TZVPD single points in PySCF, in four functionals in SMD water, and in ωB97M-V also in C-PCM and a vacuum, 16 runs (3 to 29 atoms): 18 to 1,051 s each on 4 vCPUs (AMD EPYC, Intel Xeon).", "search by a learned potential (OrbMol-v2) plus a model of solvation, 3 runs (12 to 17 atoms): 99 to 287 s each on 16 vCPUs (AMD EPYC).", "relaxation of the lowest candidates by B3LYP-D4 in C-PCM water, in PySCF, 5 runs (3 to 17 atoms): 17 to 254 s each on 4 vCPUs (AMD EPYC, Intel Xeon).", "vibrations by B3LYP-D4 in C-PCM water, in PySCF, 4 runs (3 to 12 atoms): 7 to 235 s each on 4 vCPUs (AMD EPYC, Intel Xeon).", "search by a learned potential (OrbMol-v2) plus a model of solvation, 2 runs (3 to 8 atoms): 10 to 21 s each on 4 vCPUs (AMD EPYC, Intel Xeon)."]}